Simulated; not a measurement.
{"title": "Co-reactant's ligand exchange, on β-Si₃N₄(0001) with 6.0 NH₂ and 6.0 NH per nm²: first Zr(NEtMe)₄ binds at N–H and loses NEtMe as HNEtMe; and in this step N₂H₄ replaces the grafted group's NEtMe with NHNH₂, releasing HNEtMe", "sort": "co-reactant's ligand exchange", "process": "Steps of this sort occur in a co-reactant's half-cycle of atomic layer deposition. These molecules and this surface are one of many combinations that were calculated for comparison, and need not be a working process.", "equation": "N–Zr(NEtMe)₃* + N₂H₄ → N–Zr(NEtMe)₂(NHNH₂)* + HNEtMe", "notation": "A star marks what is bound to the surface. The atoms before a grafted atom count the surface's hydrogens that its ligands have taken, and it may be bonded to more. NEtMe is ethylmethylamido.", "surface": "β-Si₃N₄(0001) with 6.0 NH₂ and 6.0 NH per nm², carrying the product of N–H* + Zr(NEtMe)₄ → N–Zr(NEtMe)₃* + HNEtMe. Its Zr atom is bonded to one NH and one NH₂ of the face's own", "molecules": ["Zr(NEtMe)₄, tetrakis(ethylmethylamido)zirconium (TEMAZ)", "N₂H₄, hydrazine", "HNEtMe, ethylmethylamine"], "series": [{"series": "on several surfaces: first Zr(NEtMe)₄ binds at X–H and loses NEtMe as HNEtMe; and in this step N₂H₄ replaces the grafted group's NEtMe with NHNH₂, releasing HNEtMe", "what_changes": "the surface", "here": "β-Si₃N₄(0001) with 6.0 NH₂ and 6.0 NH per nm²"}, {"series": "on β-Si₃N₄(0001) with 6.0 NH₂ and 6.0 NH per nm²: first M(NEtMe)₄ binds at N–H and loses NEtMe as HNEtMe; and in this step N₂H₄ replaces the grafted group's NEtMe with NHNH₂, releasing HNEtMe", "what_changes": "the central atom M", "here": "Zr"}, {"series": "on β-Si₃N₄(0001) with 6.0 NH₂ and 6.0 NH per nm²: first ZrL₄ binds at N–H and loses L as HL; and in this step N₂H₄ replaces the grafted group's L with NHNH₂, releasing HL", "what_changes": "the ligand L", "here": "NEtMe"}, {"series": "on β-Si₃N₄(0001) with 6.0 NH₂ and 6.0 NH per nm²: first Zr(NEtMe)₄ binds at N–H and loses NEtMe as HNEtMe; and in this step HY replaces the grafted group's NEtMe with Y, releasing HNEtMe", "what_changes": "the molecule HY", "here": "N₂H₄"}], "method": {"slab": "The slab was cut from the bulk crystal, with five atomic planes. Its lowest layers are held at the bulk's places, and their cut bonds are capped with H. Its top was annealed with the learned potential PET-MAD-S 1.6, and r²SCAN+rVV10 then chose among several forms. The cell has r²SCAN+rVV10's own lattice constants. The crystal's own narrow channels run straight through the slab, to its held back. For this record DFT relaxed all but the 60 held atoms of the slab's 195 (ZrSi₄₅C₉H₆₈N₇₂), in a periodic cell of 13.16 by 13.16 Å at 120° (1.50 nm²) that is 27.5 Å high. Any DFT that went into making the slab beforehand, as for its lattice constants, was done in our DFT code, another plane-wave PAW code.", "dft": "Plane-wave PAW DFT in VASP 6.6.1, with a cutoff of 500 eV, the Γ point alone, Gaussian smearing of 0.01 eV and a dipole correction. Each gas is one molecule in a box, at the same cutoff. The PAW datasets are VASP's C_GW_new, H_GW, N_GW_new, Si and Zr_sv_GW, whose projectors are applied in real space on slabs. Structures were converged on r²SCAN+rVV10's own forces, to 0.03 eV/Å unless a doubt says otherwise, by our optimiser, in which a learned potential only chooses the next point. Each energy is then a single point from a fresh start, with its total moment held at a whole number. Where a closed shell on a slab had orbitals that polarise easily, or a narrow gap, a start with opposed moments was tried too, and a triplet if that won, if the gap was narrow or, in r²SCAN+rVV10, if one atom had filled and empty levels close together. A molecule with a small gap was tried at other total moments. Other methods began from r²SCAN+rVV10's moments, and on a slab kept an open shell's total. The lowest state is given, and that search can miss a lower one. The values in HSE06-D3(BJ), rev-vdW-DF2 and RPBE are such single points on r²SCAN+rVV10's structures, and not those methods' own minima or saddles. RPBE has no dispersion term, so can put a state that dispersion binds, as it does a large adsorbed molecule, far too high. Short launches in RPBE start each run, seed its spins, and print the charges of r²SCAN+rVV10's orbitals, which they then hold still. Their energies and forces, of which VASP can warn, aren't used.", "search": "Paths were searched with the potential PET-MAD (PET-MAD-S 1.6, learned from r²SCAN without spin), with D3(BJ) added. From 10 choices of reacting atoms it relaxed 250 poses with the bonds half made, tried to climb from 34 of them to saddles, and drove the bonds from 20 other starts, and found 45 paths, repeats included. The choices were of these sorts: at the grafted Zr, with the molecule's hydrogen going straight to the NEtMe; at the grafted Zr, with the molecule's proton passed on by an NH bonded to one Si and one Zr; at the grafted Zr, with the molecule's proton passed on by an NH₂ bonded to one Si; at the grafted Zr, with the molecule's proton passed on by an NH bonded to two Si; at the grafted Zr, with the molecule's proton passed on by an NH₂ bonded to one Si and one Zr. A second learned potential made 191 further searches for saddles and relaxed 200 poses of the adsorbed gas. The path that is given began as the second potential's proposal. 9 of the lowest paths were then tried in DFT. The record gives one that runs downhill from the gas if there is one, and otherwise the lowest, preferring those without side reactions. Each saddle has a negative curvature in DFT, and was followed down on both sides. A lower path, or another reaction altogether, may exist. Any barrier between the gas and the path's start wasn't searched for in DFT.", "clusters": "A value “on a cluster” is the slab's in HSE06-D3(BJ), plus the named method's less HSE06-D3(BJ)'s on C3H26N8Si3Zr, which is cut from each structure around the reacting atoms, with H on its 11 cut bonds. A gas is its own cluster. Those runs are PySCF's, all-electron and scalar-relativistic (X2C), with density fitting and no counterpoise correction. The functionals are in x2c-TZVPPall with added diffuse functions, and the VV10 and rVV10 terms are evaluated on densities that were converged without them. Whatever the cluster leaves out, such as most of a molecule's binding by dispersion, stays the hybrid's. As a test of the cut, the change from r²SCAN+rVV10 to HSE06-D3(BJ) in the barrier differs by 0.00 eV between cluster and slab, or 0% of that value. In six other cases, ωB97M-V's values on a cluster lay a mean 0.07 eV (6%) from its values on the whole slab in our DFT code, mostly binding more, and 0.19 eV (25%) for one adsorption.", "zero_point_terms": "They are harmonic, from the vibrations of 12 atoms at and around the reacting bonds, with all the others held. Each is for r²SCAN+rVV10's own states, and needn't suit a method whose value is between others. None is given for a value whose free molecule isn't wholly among those atoms. DFT's are from central differences of 0.03 Å, which soften the turning of an X–H, so that a free H₂'s or HF's reads up to about 200i cm⁻¹. "}, "known_errors": ["This sort of step missed our check against measurements. Against 4 measured apparent activation energies, of silanes with silica's OH and of water with Al–CH₃, with zero-point terms added, r²SCAN+rVV10 was off by 0.27 eV on average (31% of their mean size), and too low in 2. On the same structures the error was 0.26 eV (30%) in HSE06-D3(BJ), 0.28 eV (33%) in rev-vdW-DF2, 0.48 eV (56%) in RPBE. Of 5 differences over 0.3 eV between those cases, r²SCAN+rVV10 had the right sign in 3, and was off by 0.45 eV (55%) on average. One reference was measured in supercritical CO₂, and one is our slope through two measured rates. No barrier of a metal precursor, or on a nitride, was checked. As a rough test of energies, one molecule's ligand exchanges in r²SCAN+rVV10 released this share of a whole cycle's measured heat, which includes the film's condensation: 72% for Al₂O₃. These checks, and any counts of repeated searches, are from calculations in our DFT code, another code. On our DFT code's structures for 81 cases, VASP's barriers and energies differed from that code's by a mean 0.016 eV in r²SCAN+rVV10 (1.4% of their mean size), by 0.009 eV or less in HSE06-D3(BJ) and RPBE (under 1%), and by 0.031 eV in rev-vdW-DF2 (3%). In the 38 quickest of 64 cases that were repeated whole, r²SCAN+rVV10's values differed by a median 0.013 eV (1%). But three of those searches ended with another path or site, and had values up to fourfold, or 1.5 eV, apart.", "In 97 random steps of this kind, searched with one potential, a second search with twice the tries found a path more than 0.1 eV lower, or one with no barrier, in 16, where barriers averaged 0.9 eV. Three slower ones hadn't ended, and neither search can find a mechanism that wasn't among its routes.", "In our DFT code, a finer k-mesh moved barriers and reaction energies by under 0.01 eV on average (under 1%), and by 0.17 eV at most.", "Energies are electronic ones, extrapolated to no smearing, with no zero-point, thermal or entropy terms and no spin–orbit coupling. They hold for this slab and coverage, and the slab's size wasn't varied for this case."], "reacting_bonds": {"site_and_mechanism": "at the grafted Zr, with the molecule's hydrogen going straight to the NEtMe", "bonds_to_form": ["H198–N162", "Zr159–N196"], "bonds_to_break": ["N196–H198"], "bonds_free_to_break_or_stay": ["Zr159–N162"]}, "outcome": "One saddle was found on the path.", "values": [{"quantity": "barrier", "definition": "The energy of the saddle less that of the adsorbed complex. The path itself starts 0.28 eV above the latter, and no barrier between those two was calculated.", "eV": {"r²SCAN+rVV10": 1.21, "HSE06-D3(BJ)": 1.29, "rev-vdW-DF2": 1.18, "RPBE": 1.13, "ωB97M-V on a cluster": 1.33}, "agreement": "The slab's 3 methods with dispersion span 0.11 eV, or 9% of r²SCAN+rVV10's value.", "zero_point_term_to_add_eV": {"r²SCAN+rVV10": -0.15}}, {"quantity": "saddle's energy from the gas"}, {"quantity": "reverse barrier", "definition": "The energy of the saddle less that of the path's end.", "eV": {"r²SCAN+rVV10": 0.24, "HSE06-D3(BJ)": 0.26, "rev-vdW-DF2": 0.24, "RPBE": 0.32, "ωB97M-V on a cluster": 0.34}, "agreement": "The slab's 3 methods with dispersion span 0.02 eV, or 8% of r²SCAN+rVV10's value.", "zero_point_term_to_add_eV": {"r²SCAN+rVV10": -0.13}}, {"quantity": "adsorption energy", "definition": "The energy of the adsorbed complex less that of the reactants apart. It's negative where the gas binds. The value includes a change of the surface's own, in which N133–Zr159 parted. Only places near the reacting sites were searched.", "eV": {"r²SCAN+rVV10": -0.86, "HSE06-D3(BJ)": -0.8, "rev-vdW-DF2": -0.77, "RPBE": -0.12, "ωB97M-V on a cluster": -0.78}, "agreement": "The slab's 3 methods with dispersion agree on the sign, and span 0.09 eV, or 10% of r²SCAN+rVV10's value. RPBE, without dispersion, has the same sign as r²SCAN+rVV10."}, {"quantity": "reaction energy"}, {"quantity": "reaction energy to the lowest product found"}, {"quantity": "reaction energy before anything leaves"}, {"quantity": "desorption energy of what leaves", "definition": "The energy of the products apart less that of the path's end. It includes the surface's relaxation afterwards, and no barrier to it was searched for.", "eV": {"r²SCAN+rVV10": 0.16, "HSE06-D3(BJ)": 0.07, "rev-vdW-DF2": 0.11, "RPBE": -0.8, "ωB97M-V on a cluster": 0.07}, "agreement": "The slab's 3 methods with dispersion agree on the sign, and span 0.09 eV, or 56% of r²SCAN+rVV10's value. RPBE, without dispersion, has the opposite sign to r²SCAN+rVV10."}], "rate_constants": {"about": "log₁₀ of rates in s⁻¹ over one saddle at one site, by harmonic transition-state theory. Each takes its method's energies, and r²SCAN+rVV10's quantum vibrations of the atoms that the zero-point terms cover, with those under 50 cm⁻¹ raised to that. The spread is that of the methods with dispersion. It isn't the whole error, since tunnelling, other paths, anharmonic motion and the other atoms' entropy are left out. None is given where a barrier is too low for the theory, or from a molecule that the method binds by under 3kT. They haven't been checked against measurements, and aren't rates of growth or etching.", "tables": [{"of": "From the adsorbed complex over the saddle. The molecule can desorb instead, so this doesn't rank gases by how readily they react.", "rates": [{"celsius": 100, "log10_per_second": {"r²SCAN+rVV10": -1.6, "HSE06-D3(BJ)": -2.7, "rev-vdW-DF2": -1.2, "RPBE": null, "ωB97M-V on a cluster": -3.2}, "spread_in_decades": 2.0}, {"celsius": 200, "log10_per_second": {"r²SCAN+rVV10": 1.5, "HSE06-D3(BJ)": 0.6, "rev-vdW-DF2": 1.8, "RPBE": null, "ωB97M-V on a cluster": 0.2}, "spread_in_decades": 1.6}, {"celsius": 300, "log10_per_second": {"r²SCAN+rVV10": 3.5, "HSE06-D3(BJ)": 2.8, "rev-vdW-DF2": 3.7, "RPBE": null, "ωB97M-V on a cluster": 2.4}, "spread_in_decades": 1.3}, {"celsius": 400, "log10_per_second": {"r²SCAN+rVV10": 4.9, "HSE06-D3(BJ)": 4.3, "rev-vdW-DF2": 5.1, "RPBE": null, "ωB97M-V on a cluster": 4.0}, "spread_in_decades": 1.1}]}, {"of": "Backwards from the path's end over the saddle. The molecule can desorb instead, so this doesn't rank gases by how readily they react.", "rates": [{"celsius": 100, "log10_per_second": {"r²SCAN+rVV10": 11.4, "HSE06-D3(BJ)": null, "rev-vdW-DF2": 11.3, "RPBE": null, "ωB97M-V on a cluster": null}}, {"celsius": 200, "log10_per_second": {"r²SCAN+rVV10": 11.7, "HSE06-D3(BJ)": null, "rev-vdW-DF2": null, "RPBE": null, "ωB97M-V on a cluster": null}}, {"celsius": 300, "log10_per_second": {"r²SCAN+rVV10": 12.0, "HSE06-D3(BJ)": null, "rev-vdW-DF2": null, "RPBE": null, "ωB97M-V on a cluster": null}}]}]}, "notes": ["HSE06-D3(BJ)'s exact exchange is on VASP's coarser grid (PRECFOCK = Fast). "], "states": {"about": "All of these are r²SCAN+rVV10's, unless a key names another method. An atom's number is its place in the cell, and a bonded neighbour is any atom within about 1.3 times the sum of the covalent radii, which at a saddle can be a mere contact. Energies count from the surface before the step, with any arriving gas far away. An imaginary wavenumber is from DFT's curvature along a direction that the optimiser's model gave, so its size is roughly a lower limit. Stiff vibrations are the harmonic ones above 1300 cm⁻¹, of the atoms around the reacting bonds alone. A slab's gap and edges are those of the whole thin slab at its k-points, surface states and underside included, so they aren't the material's own. Where a molecule has no bound empty level, its LUMO is a state of its box. The dipole is the whole cell's, and is positive where its positive end is on top. Bader's charges are from VASP's smooth valence density, in basins that critic2 found, and in tests lay up to 0.23 e from those of our DFT code (about 6% of Si's, and 10% of H's). ", "in_order": [{"state": "the surface before the step", "is": "a minimum", "lengths_Å": {"Zr159–N162": 2.08}, "bonded_neighbours_Å": {"Zr159": "N162 2.08, N186 2.10, N174 2.12, N151 2.13, N133 2.71", "N162": "C161 1.45, C163 1.45, Zr159 2.08"}, "bader_charges_e": {"Zr159": 2.41, "N162": -1.25}, "gap_eV": {"r²SCAN+rVV10": 3.18, "HSE06-D3(BJ)": 3.86}, "band_edges_from_the_vacuum_eV": {"r²SCAN+rVV10": {"highest_filled": -4.26, "lowest_empty": -1.07}, "HSE06-D3(BJ)": {"highest_filled": -4.83, "lowest_empty": -0.97}}, "dipole_e_Å": 0.32}, {"state": "the arriving gas", "is": "a molecule of N₂H₄", "lengths_Å": {"N196–H198": 1.02}, "stiff_vibrations_per_cm": [1319, 1669, 3424, 3526], "bonded_neighbours_Å": {"N196": "H199 1.01, H198 1.02, N197 1.43", "H198": "N196 1.02"}, "bader_charges_e": {"N196": -0.81, "H198": 0.4}, "homo_lumo_gap_eV": {"r²SCAN+rVV10": 5.76, "HSE06-D3(BJ)": 6.31}}, {"state": "the adsorbed complex", "is": "a minimum off the path, the lowest that was found with the gas whole, which may lie at another site", "energy_eV": -0.86, "lengths_Å": {"N196–H198": 1.03, "N196–Zr159": 2.52, "H198–Zr159": 2.96}, "stiff_vibrations_per_cm": [1357, 1667, 3294, 3377], "bonded_neighbours_Å": {"Zr159": "N162 2.05, N186 2.10, N151 2.13, N174 2.15, N196 2.52", "N196": "H199 1.02, H198 1.03, N197 1.45, Zr159 2.52", "H198": "N196 1.03"}, "bader_charges_e": {"Zr159": 2.41, "N196": -0.88, "H198": 0.43, "sum over the atoms from the gas": 0.0}, "gap_eV": {"r²SCAN+rVV10": 3.49, "HSE06-D3(BJ)": 4.07}, "dipole_e_Å": 0.48, "other_bonds_since_the_reactants": "N133–Zr159 parted"}, {"state": "the path's start", "is": "a minimum", "energy_eV": -0.58, "lengths_Å": {"H198–N162": 3.04, "Zr159–N196": 2.48, "N196–H198": 1.02, "Zr159–N162": 2.09}, "other_bonds_since_the_reactants": "N133–Zr159 parted"}, {"state": "the saddle", "is": "a saddle", "energy_eV": 0.35, "lengths_Å": {"H198–N162": 1.26, "Zr159–N196": 2.4, "N196–H198": 1.32, "Zr159–N162": 2.37}, "angles_deg": {"N196–H198–N162": 157, "Zr159–N162–H198": 70, "H198–N196–Zr159": 68, "N162–Zr159–N196": 64}, "imaginary_wavenumber_per_cm": 1013, "stiff_vibrations_per_cm": [1351, 1644, 1706, 3448], "bonded_neighbours_Å": {"Zr159": "N186 2.09, N174 2.12, N151 2.15, N162 2.37, N196 2.40, N133 2.72, H198 2.27", "N162": "H198 1.26, C163 1.46, C161 1.46, Zr159 2.37", "N196": "H199 1.02, H198 1.32, N197 1.45, Zr159 2.40", "H198": "N162 1.26, N196 1.32, Zr159 2.27"}, "bader_charges_e": {"Zr159": 2.46, "N162": -1.25, "N196": -0.95, "H198": 0.47}, "gap_eV": {"r²SCAN+rVV10": 3.07, "HSE06-D3(BJ)": 3.87}, "dipole_e_Å": 0.61}, {"state": "the path's end", "is": "a minimum", "energy_eV": 0.11, "lengths_Å": {"H198–N162": 1.03, "Zr159–N196": 2.19, "N196–H198": 1.88, "Zr159–N162": 2.66}, "stiff_vibrations_per_cm": [1366, 1539, 3174, 3436], "bonded_neighbours_Å": {"Zr159": "N186 2.11, N174 2.14, N151 2.18, N196 2.19, N133 2.59, N162 2.66", "N162": "H198 1.03, C163 1.46, C161 1.47, Zr159 2.66", "N196": "H199 1.02, N197 1.45, Zr159 2.19", "H198": "N162 1.03"}, "bader_charges_e": {"Zr159": 2.45, "N162": -1.21, "N196": -0.97, "H198": 0.47}, "gap_eV": {"r²SCAN+rVV10": 3.0, "HSE06-D3(BJ)": 3.78}, "dipole_e_Å": 0.7}, {"state": "the surface after the step", "is": "a minimum", "lengths_Å": {"Zr159–N196": 2.1}, "stiff_vibrations_per_cm": [1358, 3483], "bonded_neighbours_Å": {"Zr159": "N186 2.07, N196 2.10, N174 2.14, N151 2.22, N133 2.53, N94 2.74", "N196": "H199 1.01, N197 1.45, Zr159 2.10"}, "bader_charges_e": {"Zr159": 2.44, "N196": -0.98}, "gap_eV": {"r²SCAN+rVV10": 3.06, "HSE06-D3(BJ)": 3.88}, "band_edges_from_the_vacuum_eV": {"r²SCAN+rVV10": {"highest_filled": -4.3, "lowest_empty": -1.25}, "HSE06-D3(BJ)": {"highest_filled": -4.93, "lowest_empty": -1.06}}, "dipole_e_Å": 0.2}, {"state": "the leaving gas", "is": "a molecule of C₃H₉N", "lengths_Å": {"H198–N162": 1.02}, "stiff_vibrations_per_cm": [1466, 3465], "bonded_neighbours_Å": {"N162": "H198 1.02, C163 1.45, C161 1.46", "H198": "N162 1.02"}, "bader_charges_e": {"N162": -1.14, "H198": 0.39}, "homo_lumo_gap_eV": {"r²SCAN+rVV10": 5.13, "HSE06-D3(BJ)": 5.59}}]}, "structures": {"about": "Positions in Å of the reacting groups and the atoms that hold them, with the vacuum along +z. The slab is periodic in its plane, so two bonded atoms may be printed a cell apart. The minima and saddles are r²SCAN+rVV10's.", "the path's start": "N133 2.03 1.31 14.42; N151 0.24 5.15 14.52; Zr159 0.60 4.51 16.51; C160 -1.56 7.95 17.65; C161 -0.16 7.37 17.43; N162 -0.01 5.99 17.87; C163 -0.43 5.79 19.24; H164 -2.31 7.31 17.18; H165 -1.80 8.02 18.71; H166 -1.63 8.95 17.23; H167 0.57 8.03 17.95; H168 0.07 7.43 16.36; H169 -0.11 4.81 19.60; H170 0.01 6.55 19.91; H171 -1.52 5.84 19.37; N174 2.04 3.20 17.31; N186 -1.02 3.23 16.91; N196 2.55 6.04 16.36; N197 3.18 6.18 17.65; H198 2.22 6.94 16.02; H199 3.27 5.73 15.69; H200 2.42 6.20 18.32; H201 3.66 7.07 17.70", "the saddle": "N133 1.69 1.66 14.64; N151 0.29 4.90 14.53; Zr159 0.96 3.75 16.23; C160 -2.14 6.61 17.33; C161 -0.62 6.69 17.24; N162 0.11 5.47 17.61; C163 -0.04 5.15 19.02; H164 -2.56 5.99 16.53; H165 -2.46 6.19 18.28; H166 -2.57 7.61 17.25; H167 -0.28 7.51 17.90; H168 -0.32 6.97 16.23; H169 0.80 4.53 19.36; H170 -0.03 6.07 19.64; H171 -0.96 4.61 19.24; N174 2.53 2.76 17.26; N186 -0.71 2.65 16.81; N196 2.41 5.63 16.55; N197 3.57 5.72 17.42; H198 1.29 5.74 17.25; H199 2.48 6.39 15.89; H200 3.77 4.77 17.71; H201 3.30 6.22 18.27", "the path's end": "N133 1.69 1.68 14.63; N151 0.30 4.88 14.54; Zr159 1.01 3.64 16.18; C160 -2.32 6.60 17.36; C161 -0.81 6.74 17.40; N162 -0.08 5.51 17.73; C163 -0.27 5.09 19.12; H164 -2.65 6.01 16.50; H165 -2.70 6.13 18.27; H166 -2.78 7.59 17.29; H167 -0.54 7.53 18.13; H168 -0.44 7.08 16.42; H169 0.50 4.35 19.38; H170 -0.20 5.93 19.82; H171 -1.24 4.61 19.26; N174 2.48 2.57 17.31; N186 -0.73 2.62 16.83; N196 2.41 5.29 16.52; N197 3.46 5.50 17.50; H198 0.91 5.72 17.57; H199 2.35 6.15 15.98; H200 3.71 4.57 17.82; H201 3.07 5.96 18.33"}, "run_times": ["search for the lowest product with the learned potential PET-MAD and D3(BJ), 2 runs (201 to 208 atoms): 1,188 to 1,686 s each on 16 vCPUs (AMD EPYC).", "first guesses at the step's saddles with the learned potential PET-MAD and D3(BJ), 2 runs (201 to 208 atoms): 1,268 to 1,281 s each on 16 vCPUs (AMD EPYC).", "relaxations with a learned potential, and not DFT, 3 runs (188 to 201 atoms): 42 to 86 s each on one shared H100.", "checks of the proposed structures with the learned potential PET-MAD and D3(BJ), 3 runs (201 to 208 atoms): 101 to 719 s each on 8 vCPUs (AMD EPYC, Intel Xeon).", "search for the step's paths with the learned potential PET-MAD and D3(BJ) (201 atoms): 13,245 s on 16 vCPUs (AMD EPYC).", "searches for saddles and their ends with a learned potential, and not DFT, 3 runs (201 atoms): 42 to 931 s each on one shared H100.", "single points of a molecule or a capped cluster in HSE06-D3(BJ), ωB97M-V, r²SCAN+rVV10, in a triple-zeta basis, in PySCF, 5 runs (28 to 41 atoms): 279 to 558 s each on 16 vCPUs (AMD EPYC, Intel Xeon).", "single points of a molecule or a capped cluster in HSE06-D3(BJ), ωB97M-V, r²SCAN+rVV10, in a triple-zeta basis, in PySCF, 2 runs (6 to 13 atoms): 22 to 44 s each on 8 vCPUs (AMD EPYC)."]}